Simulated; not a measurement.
{"formula": "Cu2ZnSiTe3S", "space_group": "Cm", "property": "point defect", "of": {"defect": "F on Te's site", "site": ["Te", "2a", 0.6222, 0, 0.2084]}, "method": {"name": "DD-RSH-CAM supercell at one k-point, with the atoms held where r²SCAN left them after a search in PBEsol, and corrected for its size", "program": "VASP 6.6.1, with our DFT code for the band gap and the permittivities, and pydefect 0.10.1 for the correction", "known_error": "Seventeen donors' levels were 0.19 eV from measured ones on average, but the six deeper than 0.1 eV were 0.4 off and the worst 1.7."}, "notes": ["Charges from +1 to −1 were calculated, in a supercell of 48 atoms whose images lie 10.8 Å apart. There, at one mean-value k-point, away from Γ, VASP relaxed twelve defect structures with PBEsol, and then, with r²SCAN, the best at each charge that the defect held. A relaxation stops, often at its first step in the second functional, once it is predicted to gain under 4 meV more in the first or 8 meV in the second, and that gain is counted. One that runs out of steps may have up to 50 meV left. The size correction (after Kumagai and Oba) uses a static permittivity of 11.8 to 12.3 by axis. Of two sites it is on the one that is lowest at a charge of +1, by 0.14 eV in PBEsol. Its other charges were started only there, and on another site its levels may differ.", "Only the nearest neighbours are listed, so longer bonds may be left out.", "A shallow level's depth isn't the hybrid's own, since the model takes its mass and permittivity from the study in r²SCAN.", "The remaining notes are on the crystal's structure and ground state.", "r²SCAN puts Cu's and Ag's filled d levels too high, so such a compound's gap is typically 0.6 to 1.1 eV too narrow, and can close."], "caution": "Some of these results are doubtful; see the notes after them.", "values": {"host_band_gap_eV": 1.29, "stable_charges": [1, 0], "transition_levels": [{"charges": "+1/0", "above_valence_band_eV": 1.27, "below_conduction_band_eV": 0.02, "kind": "shallow donor"}]}, "structure": {"cell": {"a": 8.15, "b": 8.236, "c": 7.008, "beta": 124.71}, "sites": [["Cu", "4b", 0, 0.2234, 0], ["Zn", "2a", 0.4683, 0, 0.4627], ["Si", "2a", 0.0046, 0, 0.4626], ["Te", "2a", 0.6222, 0, 0.2084], ["Te", "4b", 0.12, 0.2422, 0.7334], ["S", "2a", 0.1074, 0, 0.2331]], "relaxed_in": "r²SCAN", "starting_structure": "a calculated one from the Open Quantum Materials Database"}, "ground_state": {"method": "r²SCAN", "program": "our DFT code", "energy_above_hull_meV_per_atom": 48, "magnetic_order": "none"}, "notes_on_the_results": {"notes": ["VASP then ran DD-RSH-CAM on three of the defect's structures and on the perfect cell, with the atoms held. Those are the states that were stable in r²SCAN or might become so, and the hybrid hasn't tested any other charge. The valence-band top is the perfect cell's highest level, moved by r²SCAN's step from its k-point to the true top, and the gap of 1.3 eV is DD-RSH-CAM's by our DFT code. These values leave out spin–orbit coupling, which narrows the ground state's gap by 0.06 eV. DD-RSH-CAM's share of exact exchange falls from 100% at short range to 10% at long range, which is the inverse of the crystal's electronic permittivity, and is half way between at 0.4 Å. In our tests DD-RSH-CAM gives Cu₂O its measured gap, but makes those of CuCl, CuBr and CuI 0.5 to 0.8 eV too wide.", "As the Fermi level rises through the gap, the defect's charge goes from +1 to 0. (+1/0) is shallow: no deeper state of its electron was found, and a hydrogen-like model with a calculated band mass of 0.26 free-electron masses binds it by roughly 0.024 eV. No negative state was found to be stable in the gap (though the crossing (+1/−1) lies only 0.05 eV inside the conduction band).", "Counting from the valence-band top, the study from r²SCAN's energies, in HSE06's gap of 1.1 eV, has (+1/0) shallow, about 0.024 eV from the conduction-band bottom by a hydrogen-like model.", "At a charge of +1, it has 1 Si at 1.61 Å, where Te had 1 Si at 2.56 Å, 2 Cu at 2.58 Å and 1 Zn at 2.70 Å (of which 2 Cu are now 3.64 to 3.71 Å away and 1 Zn is now 4.00 Å away), and lies 1.1 Å off the site.", "In DD-RSH-CAM some of the charge is in a band at a charge of 0, so that state is left out.", "At a charge of +1, DD-RSH-CAM leaves a force of 0.7 eV/Å, net of any in the perfect cell, on an atom, so that state might gain up to some tenths of an eV by relaxing.", "These further numbers aren't settled. A state at a charge of 0 isn't counted, since some of the charge is in a band. If it is counted, then by DD-RSH-CAM's own states, at +1, 0 and −1, (+1/0) lies 0.48 eV inside the conduction band. The energy of so spread an electron depends on the cell. At its one k-point, the perfect crystal's lowest empty level lies 0.86 eV above the conduction-band bottom, and the electron gains up to 0.18 eV by exchange with itself."]}, "run_times": {"this_property": ["Our DFT code, r²SCAN DFPT permittivity and Born charges with their ground state (8 atoms, 200 k-points, further k-points of its own for the field's response): 98 s on 16 vCPUs (AMD EPYC).", "Our DFT code, RPA@r²SCAN dielectric matrix at one q-point with its ground state (8 atoms, 4 k-points, 807 empty bands, 150 eV screening cutoff): 29 s on 16 vCPUs (AMD EPYC).", "Our DFT code, DD-RSH-CAM single point (8 atoms, 75 k-points): 1.7 min on 16 vCPUs (AMD EPYC).", "Our DFT code, DD-RSH-CAM's screened stand-in single point with band energies (8 atoms, 75 k-points, bands at 3 k-points): 2.2 min on 16 vCPUs (AMD EPYC).", "Our DFT code, r²SCAN single point (8 atoms, 60 k-points): 8 s on 4 vCPUs (Intel Xeon 6975P-C).", "Our DFT code, HSE06 single point with band energies (8 atoms, 75 k-points, bands at 3 k-points): 1.8 min on 16 vCPUs (AMD EPYC).", "Our DFT code, r²SCAN single point with band energies (8 atoms, 100 k-points, bands at 4 k-points): 17 s on 4 vCPUs (Intel Xeon Platinum 8488C).", "Our DFT code, r²SCAN DFPT Γ-point phonons, permittivity and Born charges with their ground state (8 atoms, 200 k-points, further k-points of its own for the field's response): 2.2 min on 16 vCPUs (AMD EPYC).", "pydefect, finite-size charge corrections, 13 runs: 2 to 3 s each on 4 vCPUs, summing to 29 s.", "Its runs, timed or not, include those on the perfect crystal, and the semilocal search for the defect's structures."]}}